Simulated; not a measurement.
{"formula": "Ba7Ir(BO3)6", "space_group": "R-3", "property": "Mössbauer parameters", "of": {"nucleus": "193Ir"}, "method": {"name": "r²SCAN", "program": "dft", "known_error": "These runs use the DFT code's usual PAW data, as the ground state did."}, "notes": ["The hyperfine field rests on the calculated magnetic order, leaves out its orbital and dipolar parts, which can be as large, and isn't given as a value. It has hardly been tested at this nucleus, and may be several times off.", "Spin–orbit coupling is left out, which can move the gradients at and beside Ir. In our tests it moved some heavy elements' by next to nothing, and Bi's in Bi₂Se₃ by over half.", "The gradients are those of the magnetic state, whose order, uneven filling of the orbitals or slight distortion can give a site a gradient or an asymmetry that the structure's symmetry forbids.", "The gradient at Ir depends on how its open d shell is filled, which spin–orbit coupling, left out here, can change. In our tests on four salts of Fe with nearly degenerate d orbitals, the splittings were mostly 1.6 to 3 times too large.", "The remaining notes are on the crystal's structure and ground state.", "The magnetic orders were compared without spin–orbit coupling, which is strong on Ir, and can change which is lowest.", "r²SCAN can choose the wrong magnetic order, or give one to a crystal that really has none."], "caution": "The crystal's structure or ground state is in some doubt; see the notes after the results.", "values": {"sites": {"Ir": {"isomer_shift_mm_per_s": -1.43, "quadrupole_splitting_mm_per_s": -5.32, "Vzz_1e21_V_per_m2": -32.6, "asymmetry": 0.59, "Vzz_axis": "at 77° to its shortest bond (to O)", "contact_hyperfine_field_T": null}}}, "structure": {"cell": {"a": 13.067, "c": 9.532}, "sites": [["Ba", "3a", 0, 0, 0], ["Ba", "18f", 0.0361, 0.4679, 0.3002], ["Ir", "3b", 0, 0, 0.5], ["B", "18f", 0.0569, 0.1887, 0.2544], ["O", "18f", 0.0084, 0.2534, 0.2052], ["O", "18f", 0.03, 0.1478, 0.3949], ["O", "18f", 0.0354, 0.8659, 0.1785]], "relaxed_in": "r²SCAN", "starting_structure": "a guess, made by putting other elements into another crystal's structure, and relaxing or resizing it with learned potentials"}, "ground_state": {"method": "r²SCAN", "program": "dft", "energy_above_hull_meV_per_atom": 2, "magnetic_order": "ferromagnetic", "kind_of_order_is_decided_in_this_method": false}, "notes_on_the_results": {"notes": ["The parameters are for atoms at rest. Velocities are for the γ ray of 73 keV. The splitting has the sign of eQVzz, for the ground level's tabulated quadrupole moment Q of +751 mb (Stone, IAEA, INDC(NDS)-0833, 2021).", "At Ir the calculation gives a contact hyperfine field of −41.4 T, counted as positive along the crystal's net spin moment.", "By Löwdin's projections in the DFT code, Ir's d orbitals hold 7.00 electrons, and dxy + dx²−y² − (dxz + dyz)/2 − dz² is −0.67, with z along the axis of Vzz. These counts move charge from anions to cations, so they compare only between sites with like neighbours, and to about 0.03 electron. A positive imbalance makes Vzz more positive, but uneven p orbitals, which aren't counted, often outweigh it.", "The isomer shift is against Ir metal, from the density at the nucleus by a straight line that is fitted to the measured shifts of 7 sites. So few sites make the known error itself unsure, and five of them are complex ions, which we calculated in salts of our own choice.", "The remaining notes are on the crystal's structure and ground state.", "The magnetic order is undecided, since the lowest states are too close to rank with confidence. The spins lie 8.1 Å or more apart and hardly couple, so they would be paramagnetic at all but the lowest temperatures.", "A distortion to a lower symmetry strains the crystal by up to 0.7% and shifts atoms by up to 0.06 Å, which is averaged out in the structure that is given.", "Without a U, the gap in r²SCAN of a compound with moments on an open d shell can be several times too narrow.", "We don't give the band gap with spin–orbit coupling, which is in doubt."]}, "run_times": {"this_property": ["r²SCAN single point with electric field gradients (32 atoms, 96 k-points, spin-polarised): 2.7 min on 16 vCPUs (Intel Xeon).", "r²SCAN single point (32 atoms, 96 k-points, spin-polarised): 1.7 min on 16 vCPUs (AMD EPYC).", "Together these used 71 vCPU-minutes."]}}